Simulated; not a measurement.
{"formula": "Y2Co7", "space_group": "R-3m", "property": "magnetic moments under pressure", "method": {"name": "r²SCAN, from cells of slightly less and more volume with the shape and atoms relaxed, at 0 K", "program": "dft", "known_error": "In our tests of r²SCAN on three strongly magnetic metals, the net moment's fall with pressure was within 12% of the measured one in two of them, but three times too small in YFe₂, and in 29 crystals whose d ln m/d ln V was 1 or more, another meta-GGA found no magnetic order in half, and typically differed by a factor of two in the rest."}, "notes": ["The remaining notes are on the crystal's structure and ground state.", "r²SCAN puts the magnetic metals Cr, Fe and Co too low in energy beside many of their compounds, so one that has been made can seem unstable, most of all where that element is among its competing phases.", "r²SCAN can give a metal moments that are too large, or that the real one lacks, and can choose the wrong order."], "caution": "Some of these results are doubtful; see the notes after them.", "values": {"log_moment_slope_with_log_volume": 0.77, "hydrostatic_bulk_modulus_GPa": 128}, "structure": {"cell": {"a": 5.018, "c": 35.619}, "sites": [["Y", "6c", 0, 0, 0.3504], ["Y", "6c", 0, 0, 0.4481], ["Co", "3a", 0, 0, 0], ["Co", "6c", 0, 0, 0.1145], ["Co", "6c", 0, 0, 0.2234], ["Co", "9d", 0.5, 0, 0.5], ["Co", "18h", 0.1615, 0.8385, 0.9416]], "relaxed_in": "r²SCAN", "starting_structure": "a calculated one from the Materials Project"}, "ground_state": {"method": "r²SCAN", "program": "dft", "energy_above_hull_meV_per_atom": 35, "magnetic_order": "ferromagnetic"}, "notes_on_the_results": {"notes": ["With 2% less and more volume (steps of 0.02 in ln V), and the shape and atoms relaxed, in the same magnetic order, the pressure changes by +2.67 and −2.47 GPa, which is a bulk modulus of 128 GPa. Each 1% of volume changes a by 0.37% and c by 0.25%.", "The integral of the spin density's size, which is 1.65 μB per atom, changes by −1.55% when squeezed and by +1.52% when stretched, so d ln m/d ln V is 0.77. The net moment changes by −0.148 and +0.147 μB per formula unit.", "Its elastic constants didn't settle whether the structure is mechanically stable, and these results are for it with its symmetry kept."]}, "run_times": {"this_property": ["r²SCAN relaxation in a fixed cell, 7 runs (18 atoms, 432 k-points, spin-polarised): from 2.7 min (3 steps) to 5.3 min (6 steps) on 16 vCPUs (AMD EPYC), summing to 25 min."]}}